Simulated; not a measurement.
{"series": "A radical breaks one of a surface atom's bonds (the etchant: F; the surface: Si(100)-(2×1), with one F on each dimer atom; the site: 1; the atom's end groups: F₃; the atom's bonds to the solid: 1; the atom that the radical attacks: the reacting one; the earlier steps: 2 × F₂; the kind of bond: one to the solid)", "what_changes": "the atom's replaced neighbours", "about": "These values are gathered from the members' own records, and the series may have further members that aren't given here. A pair of members is compared in the methods that have both. The methods disagree on it if two put it in opposite orders, each by more than any stated margin, and it's otherwise too close to tell if one is within that margin. Signs are counted likewise. A percentage is null where the mean size is within the margin. Agreement between methods doesn't show that they're right.", "quantities": [{"quantity": "the largest rise on the whole way from the reactants to the products, any desorption included, in eV", "methods_and_checks": [{"for": ["1 Ge, bond to *Si (a back bond)", "3 Ge, bond to *Ge (a back bond)"], "about": "Plane-wave PAW DFT on slabs in the DFT code, with no zero-point terms. A learned potential proposed the structures, r²SCAN+rVV10 converged them, and any other method is a single point on those. For five abstractions of H from silanes and germane by H or Br atoms in the gas, whose measured activation energies are 0.03 to 0.22 eV, r²SCAN+rVV10 and HSE06-D3(BJ) gave no barrier, and CCSD(T) on r²SCAN+rVV10's paths was 67% too low, so all missed our mark. The highest step of one atom's removal didn't predict the measured activation energies of eight whole etches of Si and SiO₂, and missed our mark. Three of those, all by halogens or their atoms, had a stage for which no path to a stable product was found, and the other five were off by 0.8 eV on average (about 80%). RPBE has no dispersion term, so can put a state that dispersion binds, as it does a large adsorbed molecule, far too high. The methods' agreement is therefore also counted without it."}, {"for": ["2 Ge, bond to *Ge (a back bond)", "none, bond to *Si (a back bond)"], "about": "Plane-wave PAW DFT on slabs in the DFT code, with no zero-point terms. A learned potential proposed the structures, r²SCAN+rVV10 converged them, and any other method is a single point on those. For five abstractions of H from silanes and germane by H or Br atoms in the gas, whose measured activation energies are 0.03 to 0.22 eV, r²SCAN+rVV10 and HSE06-D3(BJ) gave no barrier, and CCSD(T) on r²SCAN+rVV10's paths was 67% too low, so all missed our mark. The highest step of one atom's removal didn't predict the measured activation energies of eight whole etches of Si and SiO₂, and missed our mark. Three of those, all by halogens or their atoms, had a stage for which no path to a stable product was found, and the other five were off by 0.8 eV on average (about 80%). RPBE has no dispersion term, so can put a state that dispersion binds, as it does a large adsorbed molecule, far too high. The methods' agreement is therefore also counted without it. A value “on a cluster” is a hybrid's on the slab, corrected to the named method on a cluster that is cut from it, and so isn't independent of that hybrid's."}], "members": [{"member": "1 Ge, bond to *Si (a back bond)", "note": "No saddle was found. Its own record lists a doubt. Earlier steps left its group in a pit, and the value includes the relief of any strain there.", "r²SCAN+rVV10": 0.53, "HSE06-D3(BJ)": 0.43, "rev-vdW-DF2": 0.37, "RPBE": 0.0}, {"member": "2 Ge, bond to *Ge (a back bond)", "note": "No saddle was found. Its own record lists a doubt. Earlier steps left its group in a pit, and the value includes the relief of any strain there.", "r²SCAN+rVV10": 0.52, "CCSD(T) on a cluster": 0.42, "HSE06-D3(BJ)": 0.43, "rev-vdW-DF2": 0.36, "RPBE": 0.0, "ωB97M-V on a cluster": 0.45}, {"member": "3 Ge, bond to *Ge (a back bond)", "note": "No saddle was found. Its own record lists a doubt. Earlier steps left its group in a pit, and the value includes the relief of any strain there.", "r²SCAN+rVV10": 0.53, "HSE06-D3(BJ)": 0.44, "rev-vdW-DF2": 0.37, "RPBE": 0.0}, {"member": "none, bond to *Si (a back bond)", "note": "No saddle was found. Its own record lists a doubt. Earlier steps left its group in a pit, and the value includes the relief of any strain there.", "r²SCAN+rVV10": 0.48, "CCSD(T) on a cluster": 0.37, "HSE06-D3(BJ)": 0.4, "rev-vdW-DF2": 0.34, "RPBE": 0.0, "ωB97M-V on a cluster": 0.38}], "agreement": {"margin": 0.03, "all methods but RPBE and CCSD(T) on a cluster and ωB97M-V on a cluster": {"on_each_member's_sign": {"agree": 4, "disagree": 0}, "on_each_pair's_order": {"agree": 0, "disagree": 0, "too_close_to_tell": 6}}, "all methods": {"on_each_member's_sign": {"agree": 0, "disagree": 0, "too_close_to_tell": 4}, "on_each_pair's_order": {"agree": 0, "disagree": 0, "too_close_to_tell": 6}}, "HSE06-D3(BJ) against r²SCAN+rVV10": {"on_each_member's_sign": {"agree": 4, "disagree": 0}, "on_each_pair's_order": {"agree": 1, "disagree": 0, "too_close_to_tell": 5}, "mean_difference": -0.09, "mean_absolute_difference_as_percent_of_the_mean_size": 17.5, "mean_absolute_difference_in_changes_between_members_as_percent_of_their_mean_size": null}, "rev-vdW-DF2 against r²SCAN+rVV10": {"on_each_member's_sign": {"agree": 4, "disagree": 0}, "on_each_pair's_order": {"agree": 0, "disagree": 0, "too_close_to_tell": 6}, "mean_difference": -0.155, "mean_absolute_difference_as_percent_of_the_mean_size": 30.1, "mean_absolute_difference_in_changes_between_members_as_percent_of_their_mean_size": null}, "RPBE against r²SCAN+rVV10": {"on_each_member's_sign": {"agree": 0, "disagree": 0, "too_close_to_tell": 4}, "on_each_pair's_order": {"agree": 0, "disagree": 0, "too_close_to_tell": 6}, "mean_difference": -0.515, "mean_absolute_difference_as_percent_of_the_mean_size": 100.0, "mean_absolute_difference_in_changes_between_members_as_percent_of_their_mean_size": null}, "CCSD(T) on a cluster against r²SCAN+rVV10": {"on_each_member's_sign": {"agree": 2, "disagree": 0}, "on_each_pair's_order": {"agree": 1, "disagree": 0}, "mean_difference": -0.105, "mean_absolute_difference_as_percent_of_the_mean_size": 21.0, "mean_absolute_difference_in_changes_between_members_as_percent_of_their_mean_size": 25.0}, "ωB97M-V on a cluster against r²SCAN+rVV10": {"on_each_member's_sign": {"agree": 2, "disagree": 0}, "on_each_pair's_order": {"agree": 1, "disagree": 0}, "mean_difference": -0.085, "mean_absolute_difference_as_percent_of_the_mean_size": 17.0, "mean_absolute_difference_in_changes_between_members_as_percent_of_their_mean_size": 75.0}}}, {"quantity": "the reaction energy, in eV", "methods_and_checks": [{"for": ["1 Ge, bond to *Si (a back bond)", "3 Ge, bond to *Ge (a back bond)"], "about": "Plane-wave PAW DFT on slabs in the DFT code, with no zero-point terms. A learned potential proposed the structures, r²SCAN+rVV10 converged them, and any other method is a single point on those. For five abstractions of H from silanes and germane by H or Br atoms in the gas, whose measured activation energies are 0.03 to 0.22 eV, r²SCAN+rVV10 and HSE06-D3(BJ) gave no barrier, and CCSD(T) on r²SCAN+rVV10's paths was 67% too low, so all missed our mark. The highest step of one atom's removal didn't predict the measured activation energies of eight whole etches of Si and SiO₂, and missed our mark. Three of those, all by halogens or their atoms, had a stage for which no path to a stable product was found, and the other five were off by 0.8 eV on average (about 80%). RPBE has no dispersion term, so can put a state that dispersion binds, as it does a large adsorbed molecule, far too high. The methods' agreement is therefore also counted without it."}, {"for": ["2 Ge, bond to *Ge (a back bond)", "none, bond to *Si (a back bond)"], "about": "Plane-wave PAW DFT on slabs in the DFT code, with no zero-point terms. A learned potential proposed the structures, r²SCAN+rVV10 converged them, and any other method is a single point on those. For five abstractions of H from silanes and germane by H or Br atoms in the gas, whose measured activation energies are 0.03 to 0.22 eV, r²SCAN+rVV10 and HSE06-D3(BJ) gave no barrier, and CCSD(T) on r²SCAN+rVV10's paths was 67% too low, so all missed our mark. The highest step of one atom's removal didn't predict the measured activation energies of eight whole etches of Si and SiO₂, and missed our mark. Three of those, all by halogens or their atoms, had a stage for which no path to a stable product was found, and the other five were off by 0.8 eV on average (about 80%). RPBE has no dispersion term, so can put a state that dispersion binds, as it does a large adsorbed molecule, far too high. The methods' agreement is therefore also counted without it. A value “on a cluster” is a hybrid's on the slab, corrected to the named method on a cluster that is cut from it, and so isn't independent of that hybrid's."}], "members": [{"member": "1 Ge, bond to *Si (a back bond)", "note": "Its own record lists a doubt. Earlier steps left its group in a pit, and the value includes the relief of any strain there.", "r²SCAN+rVV10": -4.18, "HSE06-D3(BJ)": -4.11, "rev-vdW-DF2": -4.43, "RPBE": -5.01}, {"member": "2 Ge, bond to *Ge (a back bond)", "note": "Its own record lists a doubt. Earlier steps left its group in a pit, and the value includes the relief of any strain there.", "r²SCAN+rVV10": -4.33, "CCSD(T) on a cluster": -4.48, "HSE06-D3(BJ)": -4.25, "rev-vdW-DF2": -4.61, "RPBE": -5.2, "ωB97M-V on a cluster": -4.34}, {"member": "3 Ge, bond to *Ge (a back bond)", "note": "Its own record lists a doubt. Earlier steps left its group in a pit, and the value includes the relief of any strain there.", "r²SCAN+rVV10": -4.32, "HSE06-D3(BJ)": -4.24, "rev-vdW-DF2": -4.6, "RPBE": -5.19}, {"member": "none, bond to *Si (a back bond)", "note": "Its own record lists a doubt. Earlier steps left its group in a pit, and the value includes the relief of any strain there.", "r²SCAN+rVV10": -4.32, "CCSD(T) on a cluster": -4.48, "HSE06-D3(BJ)": -4.24, "rev-vdW-DF2": -4.55, "RPBE": -5.11, "ωB97M-V on a cluster": -4.34}], "agreement": {"margin": 0.03, "all methods but RPBE and CCSD(T) on a cluster and ωB97M-V on a cluster": {"on_each_member's_sign": {"agree": 4, "disagree": 0}, "on_each_pair's_order": {"agree": 3, "disagree": 0, "too_close_to_tell": 3}}, "all methods": {"on_each_member's_sign": {"agree": 4, "disagree": 0}, "on_each_pair's_order": {"agree": 3, "disagree": 0, "too_close_to_tell": 3}}, "HSE06-D3(BJ) against r²SCAN+rVV10": {"on_each_member's_sign": {"agree": 4, "disagree": 0}, "on_each_pair's_order": {"agree": 3, "disagree": 0, "too_close_to_tell": 3}, "mean_difference": 0.0775, "mean_absolute_difference_as_percent_of_the_mean_size": 1.8, "mean_absolute_difference_in_changes_between_members_as_percent_of_their_mean_size": 6.7}, "rev-vdW-DF2 against r²SCAN+rVV10": {"on_each_member's_sign": {"agree": 4, "disagree": 0}, "on_each_pair's_order": {"agree": 3, "disagree": 0, "too_close_to_tell": 3}, "mean_difference": -0.26, "mean_absolute_difference_as_percent_of_the_mean_size": 6.1, "mean_absolute_difference_in_changes_between_members_as_percent_of_their_mean_size": 40.0}, "RPBE against r²SCAN+rVV10": {"on_each_member's_sign": {"agree": 4, "disagree": 0}, "on_each_pair's_order": {"agree": 3, "disagree": 0, "too_close_to_tell": 3}, "mean_difference": -0.84, "mean_absolute_difference_as_percent_of_the_mean_size": 19.6, "mean_absolute_difference_in_changes_between_members_as_percent_of_their_mean_size": 62.2}, "CCSD(T) on a cluster against r²SCAN+rVV10": {"on_each_member's_sign": {"agree": 2, "disagree": 0}, "on_each_pair's_order": {"agree": 0, "disagree": 0, "too_close_to_tell": 1}, "mean_difference": -0.155, "mean_absolute_difference_as_percent_of_the_mean_size": 3.6, "mean_absolute_difference_in_changes_between_members_as_percent_of_their_mean_size": null}, "ωB97M-V on a cluster against r²SCAN+rVV10": {"on_each_member's_sign": {"agree": 2, "disagree": 0}, "on_each_pair's_order": {"agree": 0, "disagree": 0, "too_close_to_tell": 1}, "mean_difference": -0.015, "mean_absolute_difference_as_percent_of_the_mean_size": 0.3, "mean_absolute_difference_in_changes_between_members_as_percent_of_their_mean_size": null}}}]}